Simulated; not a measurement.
{"formula": "AgSn2Sb3", "space_group": "Cc", "property": "surface energy and work function", "of": {"face": "(1 1 -1)", "terminations": ["AgSn, with 2 Sb at 0.45 Å beneath it as cut", "Sb, with Sb at 0.13 Å and AgSn at 0.62 Å beneath it as cut"]}, "method": {"name": "r²SCAN+rVV10 on a slab", "program": "dft", "known_error": "In our r²SCAN tests, work functions were 0.2 eV too low on average and up to 0.7 (37 faces of 16 crystals), and five elements' mean surface energies within 21% of measurement; compounds' are untested."}, "notes": ["The surface stress is rough: in our test on one face of a metal, it went from 0.8 to 1.9 N/m with the mesh and the thickness.", "The cut breaks 4.3 Ag–Sb (2.68 to 2.73 Å) and 4.3 Sn–Sb (2.80 to 2.86 Å) bonds per nm², for the two new faces together.", "The slab's two sides differ, so its energy and stress are their means, and any pair of numbers is in the order of the terminations.", "The slab is bare and stoichiometric. A learned potential (PET-OMat) chose its cut and starting positions, from which r²SCAN+rVV10 relaxed it, with its middle held. A reconstruction may have been missed, and no other thickness was tried.", "The values leave out spin–orbit coupling."], "caution": "Some of these results are doubtful; see the notes after them.", "values": {"mean_surface_energy_J_per_m2": 0.54, "work_function_eV": [4.64, 4.5], "mean_tensile_surface_stress_averaged_over_directions_N_per_m": 0.7, "outer_atoms_move_out_from_slab_middle_A": [{"Sn": -0.35, "Ag": -0.67}, {"Sb": -0.05}]}, "structure": {"cell": {"a": 7.872, "b": 13.724, "c": 7.896, "beta": 109.16}, "sites": [["Ag", "4a", 0, 0.0844, 0], ["Sn", "4a", 0.0063, 0.2501, 0.5143], ["Sn", "4a", 0.0258, 0.4186, 0.0154], ["Sb", "4a", 0.3671, 0.0812, 0.1329], ["Sb", "4a", 0.3913, 0.2535, 0.6302], ["Sb", "4a", 0.4017, 0.423, 0.1416]], "relaxed_in": "r²SCAN+rVV10", "starting_structure": "a calculated one from the Alexandria database", "slab": {"atoms": 24, "thickness_A": 11.6, "surface_cell": {"a": 7.91, "b": 9.14, "gamma": 73.3}}}, "ground_state": {"method": "r²SCAN+rVV10", "program": "dft", "energy_above_hull_meV_per_atom": 73, "magnetic_order": "none"}, "notes_on_the_results": {"notes": ["Relaxing forms new Ag–Sn bonds of 2.84 Å.", "It moves Sn atoms by up to 1.2 Å, so the values are of a face that has rearranged, and may no longer end as it was cut.", "The slab has a gap of 0.17 eV, at whose middle the Fermi level is taken.", "Another cut of this face gives 0.59 J/m², as the mean of its two sides."]}, "run_times": {"this_property": ["The learned potential PET-OMat, first guess at the structure, which DFT may not use (12 atoms): 8 s on 4 vCPUs (Intel Xeon).", "The learned potential PET-OMat, screening and relaxations of candidate slabs, 4 runs (at most 112 atoms): from 45 s (1 face) to 6.9 min (14 faces) on 16 vCPUs (AMD EPYC), summing to 10 min.", "r²SCAN+rVV10 relaxation in a fixed cell, 5 runs (cell with vacuum): from 57 s (24 atoms, 25 k-points, 6 steps) to 3.4 min (48 atoms, 12 k-points, 8 steps) on 16 vCPUs (AMD EPYC), summing to 10 min.", "r²SCAN+rVV10 single point, 9 runs: from 38 s (12 atoms, 441 k-points) to 3.4 min (48 atoms, 24 k-points, cell with vacuum) on 16 vCPUs, summing to 13 min.", "r²SCAN+rVV10 single point with band energies (24 atoms, 42 k-points, bands at 17 k-points, cell with vacuum): 4.8 min on 16 vCPUs (Intel Xeon).", "Together these used 10 vCPU-hours.", "These runs were for 5 cuts of its faces together."]}}